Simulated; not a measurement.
{"formula": "MgAlBO4", "space_group": "Pnma", "property": "lattice thermal conductivity", "of": {"temperature_K": 600}, "method": {"name": "the phonons' Boltzmann equation with three-phonon, four-phonon and isotope scattering, and wave-like tunnelling between branches, on forces from r²SCAN", "program": "The DFT code, phono3py 4.13 and FourPhonon 1.3, with our own scripts for the force constants", "known_error": "In our test of r²SCAN near 300 K on 44 crystals that are bonded in three dimensions, it lay typically 13% above single crystals' measured values and 50% above polycrystals', and one in ten was off by a factor of 2."}, "notes": ["The conductivity is a mean over directions, for the perfect lattice as it is at 0 K, whether or not that survives to this temperature.", "The force constants were fitted to the forces in 50 randomly displaced supercells, with Born charges found by perturbation theory with r²SCAN.", "The strongest bonds set the cubic forces' share, which says little of a loosely held atom.", "The carriers' medians are weighted by the heat that each mode carries, and that of the free path needn't be the product of the other two. These medians follow whichever modes still carry the heat, so more scattering can raise them.", "Branches are counted from the lowest at each wavevector.", "The phonons' mesh has 189 wavevectors, and a listed mode's share of the heat is that of all its equivalent wavevectors together. The modes nearest Γ also stand for the longer waves that the mesh misses, so their shares, and those of the lowest frequencies, depend on the mesh.", "Tunnelling between branches is in the conductivity, and is left out of the shares of the heat and of the medians.", "The grains' walls are taken to scatter every phonon. The values by axis within one grain have the bulk crystal's tunnelling.", "An element's sites are numbered in the order in which the structure lists them.", "Wavevectors q are in the reciprocal axes of the conventional cell.", "The remaining notes are on the crystal's structure and ground state.", "The gap in r²SCAN is typically 20 to 30% too narrow, by our tests."], "structure": {"cell": {"a": 9.867, "b": 5.673, "c": 4.325}, "sites": [["Mg", "4c", 0.2243, 0.25, 0.4858], ["Al", "4a", 0, 0, 0], ["B", "4c", 0.4128, 0.25, 0.9086], ["O", "4c", 0.056, 0.25, 0.756], ["O", "4c", 0.4193, 0.25, 0.2404], ["O", "8d", 0.1489, 0.5387, 0.2649]], "relaxed_in": "r²SCAN", "starting_structure": "a measured one from the Crystallography Open Database"}, "values": {"conductivity_W_per_m_K": 8.8, "conductivity_by_axis_W_per_m_K": {"a": 5.5, "b": 10, "c": 11}, "isotopically_pure_conductivity_W_per_m_K": 9.0, "conductivity_in_100_nm_grains_W_per_m_K": 7.1, "conductivity_by_axis_within_one_100_nm_grain_W_per_m_K": {"a": 4.3, "b": 8.3, "c": 8.7}, "frequency_below_which_heat_is_carried_in_100_nm_grains_cm-1": {"50%": 158, "90%": 391}, "percent_of_heat_by_the_lowest_three_branches_in_100_nm_grains": 54, "lattice_thermal_diffusivity_mm2_per_s": 2.2, "isochoric_heat_capacity_MJ_per_m3_K": 4.09, "heat_carriers": {"median_free_path_nm": 16, "median_speed_km_per_s": 5.5, "median_lifetime_ps": 2.6, "percent_of_heat_capacity_that_carries_half_the_heat": 1.0}, "frequency_below_which_heat_is_carried_cm-1": {"50%": 135, "90%": 340}, "percent_of_heat_by_frequency_cm-1": {"0 to 100": 32, "100 to 200": 40, "200 to 300": 15, "300 to 400": 5, "400 to 500": 2, "500 to 600": 2, "over 600": 4}, "percent_of_heat_by_branch": {"1": 18, "2": 24, "3": 18, "4": 8, "5": 9, "6": 3, "7 to 84": 19}, "modes_that_carry_the_most_heat": [{"branch": 3, "at": "q = (0, 0, 1/9)", "equivalent_wavevectors": 2, "frequency_cm-1": 98, "speed_km_per_s": 11, "lifetime_ps": 10, "percent_of_heat": 4.8}, {"branch": 2, "at": "q = (0, 1/7, 1/9)", "equivalent_wavevectors": 4, "frequency_cm-1": 79, "speed_km_per_s": 6.5, "lifetime_ps": 16, "percent_of_heat": 4.4}, {"branch": 3, "at": "q = (0, 1/7, 0)", "equivalent_wavevectors": 2, "frequency_cm-1": 86, "speed_km_per_s": 10, "lifetime_ps": 9.6, "percent_of_heat": 3.4}, {"branch": 2, "at": "q = (1/3, 0, 1/9)", "equivalent_wavevectors": 4, "frequency_cm-1": 85, "speed_km_per_s": 5.7, "lifetime_ps": 13, "percent_of_heat": 3.4}, {"branch": 2, "at": "q = (1/3, 1/7, 1/9)", "equivalent_wavevectors": 8, "frequency_cm-1": 101, "speed_km_per_s": 5.9, "lifetime_ps": 6.5, "percent_of_heat": 3.1}, {"branch": 3, "at": "q = (1/3, 0, 0)", "equivalent_wavevectors": 2, "frequency_cm-1": 98, "speed_km_per_s": 8.2, "lifetime_ps": 6.7, "percent_of_heat": 2.5}, {"branch": 1, "at": "q = (1/3, 1/7, 0)", "equivalent_wavevectors": 4, "frequency_cm-1": 77, "speed_km_per_s": 5.3, "lifetime_ps": 8.8, "percent_of_heat": 2.0}, {"branch": 1, "at": "q = (1/3, 1/7, 1/9)", "equivalent_wavevectors": 8, "frequency_cm-1": 91, "speed_km_per_s": 5.4, "lifetime_ps": 5.2, "percent_of_heat": 2.0}], "heat_capacity_weighted_anharmonic_linewidth_percent_of_frequency": 2.3, "cubic_forces_at_classical_thermal_displacements_percent_of_harmonic": 16, "four_phonon_percent_of_heat_carrying_phonons_scattering": 7, "tunnelling_percent_of_conductivity": 11}, "ground_state": {"method": "r²SCAN", "program": "dft", "energy_above_hull_meV_per_atom": 0, "magnetic_order": "none"}, "notes_on_the_results": {"notes": ["The conductivity would be 7% higher without four-phonon scattering, and unchanged in the relaxation-time approximation.", "Our own correction for the longest sound waves, which phono3py's mesh samples poorly, gives 13% of the conductivity.", "Tunnelling isn't calculated again for the mean values without four-phonon scattering, with one isotope of each element and in grains, but is held at 0.96 W/(m K).", "By the fitted force constants, the lowest optical mode at Γ is 136 cm⁻¹, moving the atoms mostly along b, with 54% of its kinetic energy on O (21% on O3 and 18% on O1) and 32% on Al; and the lowest mode of the waves that double the cell, at q = (1/2, 0, 0), is 86 cm⁻¹, moving the atoms mostly along b, with 51% of its kinetic energy on O (24% on O3 and 14% on O1), 24% on Al and 16% on Mg.", "A separate calculation of its harmonic spectrum, by frozen waves, found no imaginary mode at its own wavevectors."]}, "run_times": {"this_property": ["Drawing of randomly displaced supercells: 3 s on 4 vCPUs (AMD EPYC).", "r²SCAN single point, 54 runs: from 8 s (84 atoms, 2×2×2 k-mesh) to 27 s (140 atoms, 2×2×2 k-mesh) on 16 vCPUs (AMD EPYC), summing to 13 min.", "r²SCAN DFPT permittivity and Born charges with their ground state (28 atoms, 40 k-points, further k-points of its own for the field's response): 15 s on 16 vCPUs (AMD EPYC).", "phono3py and FourPhonon, phonon Boltzmann transport with three-phonon scattering and randomly sampled four-phonon processes, after a fit of force constants to given forces (28 atoms, 189 three-phonon q-points): 5.7 min on 16 vCPUs (Intel Xeon).", "Together these used 5.1 vCPU-hours."]}}